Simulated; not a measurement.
{"fragment": "Cl", "formula": "Cl", "face": "hexagonal MoSi₂(10-11)", "about": "Part of a network of reactions for the thermal atomic layer deposition of MoSi2 on itself. The slab was cut from the crystal at rev-vdW-DF2's lattice (a = 4.612, c = 6.600 Å), and is 6.8 Å thick, with its lowest 45% of atoms held and Si outermost. In rev-vdW-DF2 it had the lowest surface energy, by only 0.7%, of 24 endings of 6 low-index faces that aren't polar, each in its smallest cell, at chemical potentials midway between those of the film's equilibria with its two neighbouring solids. In rev-vdW-DF2's tests of this slab with Cl, CO and an adatom, a finer k-mesh than the energies' moved an energy of adsorption by up to 0.02 eV (1.5%), a wider cell (where the site was the same) by 0.02 eV (1.3%), and more held layers by 0.03 eV (2.0%), where the percentages are of those energies' mean size. The solid MoSi2 of a cycle's reactions is the usual form, against which this one's static energy is +0.028 eV an atom in rev-vdW-DF2. The film is taken to be this form of the crystal, though it may grow in another, or be amorphous.", "method": "Plane-wave PAW DFT. rev-vdW-DF2 made the structures and vibrations, from starts that learned potentials proposed, and r²SCAN+rVV10, optB88-vdW and RPBE are single points on those structures. optB88-vdW is close kin to rev-vdW-DF2, so their agreement shows little, and RPBE has no dispersion, so it binds large fragments too weakly. A star marks what is adsorbed. Each fragment is alone in its cell on a clean face, where a film that grows is crowded and rough. Energies are electronic, with no zero-point energy unless they say so. The slab is Mo18Si42, with its lowest 27 atoms held, in a cell of 1.07 nm² by 22.5 Å, with a dipole correction. Its k-mesh is 2×2 shifted for structures and 3×3 for energies, which are extrapolated from a Gaussian smearing of 0.2 eV. Each energy had a search for lower electronic states. rev-vdW-DF2's also tested for a magnet, and the other methods have spin only where it found one. Free molecules and solids were relaxed in rev-vdW-DF2 too, in cells and meshes of their own, and each method has one cutoff for them and the slab. Atoms count as bonded within 1.22 times the sum of their covalent radii plus 0.1 Å, and hollows of different stacking aren't told apart. Wavenumbers are with the slab held still, so by the reduced mass the stretch of a bond to one of its atoms is too low, by up to about half where that atom is much the lighter.", "search": "The learned potential PET-MAD relaxed 32 starts, which were made by docking it at random sites. Another learned potential relaxed 48 more starts. DFT relaxed 5 of the proposed structures.", "known_errors": ["Against 9 binding energies of H, O and small molecules on Ru, Rh and Ir, derived from measurements, the mean absolute error was 0.33 eV (29% of the mean size) in rev-vdW-DF2, 0.49 (43%) in r²SCAN+rVV10, 0.33 (29%) in optB88-vdW and 0.29 (25%) in RPBE. In rev-vdW-DF2, all of them were too strong. RPBE's error is mostly that of NH₃ and two alkanes, which it binds too weakly or not at all. In rev-vdW-DF2, 7 differences between them of over 0.2 eV (0.61 on average) were 25% off, and 100% had the right sign. So rev-vdW-DF2 missed our pass mark (0.2 eV and 25%, with differences under 50% off and 85% right in sign). Trends between faces are barely tested. No measured case had a halogen, a precursor or a large ligand, or was on Mo or a compound.", "A random 75 early fragments were searched again, about three times as hard and from another seed. In rev-vdW-DF2 that found a state over 0.1 eV lower (3% of a mean formation energy) in 6 of them, by at most 0.8 eV. The larger ones among them had had about 50 to 65 starts on PET-MAD, where later ones have 112."], "adsorption_energy_eV": {"reaction": "Cl(g) → Cl*", "unpaired_electrons_in_the_gas": 1, "rev-vdW-DF2": -3.6, "r²SCAN+rVV10": -3.73, "optB88-vdW": -3.58, "RPBE": -3.03, "range": "0.70 eV, 20% of their mean size (0.15 eV without RPBE)", "signs": "agree"}, "formation_energy_eV": {"reaction": "HCl(g) → Cl* + 0.5 H2(g)", "rev-vdW-DF2": -1.32, "r²SCAN+rVV10": -1.46, "optB88-vdW": -1.37, "RPBE": -0.83, "range": "0.63 eV, 51% of their mean size (0.14 eV without RPBE)", "signs": "agree"}, "desorption": {"about": "Whole, by detailed balance with an ideal gas, assuming that every collision sticks with no barrier, on 15 sites a nm². It may react sooner. The adsorbate's atoms vibrate harmonically on a rigid slab, with imaginary modes and those under 50 cm⁻¹ raised to that, which understates the entropy of what is loosely bound.", "°C": [200, 300, 400], "rev-vdW-DF2_zero_point_change_on_adsorbing_eV": 0.03, "free_energy_of_adsorption_at_10_Pa_eV": {"rev-vdW-DF2": [-2.58, -2.37, -2.16], "r²SCAN+rVV10": [-2.71, -2.5, -2.29], "optB88-vdW": [-2.55, -2.34, -2.13], "RPBE": [-2.01, -1.8, -1.59]}, "log10_rate_constant_per_s": {"rev-vdW-DF2": [-23.3, -16.7, -12.1], "r²SCAN+rVV10": [-24.7, -17.9, -13.1], "optB88-vdW": [-23.1, -16.5, -11.9], "RPBE": [-17.3, -11.7, -7.8], "range": [7.4, 6.2, 5.3], "range_without_RPBE": [1.6, 1.4, 1.2]}}, "in_rev-vdW-DF2": {"bonded": "Cl to 1 Mo and 1 Si", "bonds_to_the_slab_Å": {"Cl1–Si(s)": [2.23], "Cl1–Mo(s)": [2.6]}, "bader_charge_e": -0.69, "work_function_eV": {"clean": 5.07, "with_it": 4.94}, "d_band_centre_of_the_bonded_atoms_when_clean_eV": -0.1, "largest_move_of_a_slab_atom_Å": 0.74, "wavenumbers_cm-1": "119 170 249", "poses_and_their_eV_above_it_on_the_structures_mesh": [["Cl to 1 Mo and 1 Si", 0.0], ["Cl to 1 Si", 0.24], ["Cl to 1 Si", 0.34], ["Cl to 1 Mo and 1 Si", 0.6]], "structure_Å": "Cl1 0.00 0.00 1.10; Mo(s) 0.86 0.90 -1.18; Si(s) -1.92 -0.65 0.18"}, "run_times": ["a search for a fragment's poses with the learned potential PET-MAD (61 atoms): 55 s on 16 vCPUs (AMD EPYC).", "relaxations with a learned potential, and not DFT (61 atoms): 4 s on one shared H100.", "rev-vdW-DF2 relaxation of a slab, 6 runs (60 to 61 atoms): 33 to 246 s each on 16 vCPUs (AMD EPYC, Intel Xeon).", "rev-vdW-DF2 single point on a slab, with a search for lower electronic states, 3 runs (60 to 61 atoms): 17 to 340 s each on 16 vCPUs (AMD EPYC, Intel Xeon).", "r²SCAN+rVV10 single point on a slab, with a search for lower electronic states, 2 runs (60 to 61 atoms): 61 to 83 s each on 16 vCPUs (AMD EPYC).", "optB88-vdW single point on a slab, with a search for lower electronic states, 2 runs (60 to 61 atoms): 46 to 101 s each on 16 vCPUs (Intel Xeon).", "RPBE single point on a slab, with a search for lower electronic states, 2 runs (60 to 61 atoms): 15 to 34 s each on 16 vCPUs (AMD EPYC, Intel Xeon).", "rev-vdW-DF2 force constants of an adsorbate by finite differences in the DFT code (61 atoms): 48 s on 16 vCPUs (AMD EPYC)."]}